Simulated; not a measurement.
{"formula": "LaPuO2I2", "space_group": "P4mm", "property": "refractive index and optical absorption", "method": {"name": "r²SCAN+rVV10 by independent particles, moved to HSE06's gap, without excitons, local fields, phonons or spin–orbit coupling", "program": "dft", "known_error": "We have no test on magnets, and in our tests on 54 other crystals with direct gaps over 1.2 eV, it missed the refractive index measured below the gap by 3% on average."}, "notes": ["Spin–orbit coupling, which is left out, splits a partly filled f shell, and may change the gap and this spectrum markedly.", "The onsets share the error of HSE06's gap. We have no test on such magnets, and in our tests on four magnetic dioxides of actinides HSE06 missed the measured gap by 0.3 eV on average.", "The remaining notes are on the crystal's structure and ground state.", "A partly filled 5f shell has several states in r²SCAN, and a calculation can end in one that is up to 0.1 eV per atom above the lowest, with another gap and another ranking of the magnetic orders.", "r²SCAN puts the filled 5f levels of plutonium too high and the empty ones too low, so the real gap may be much wider than r²SCAN's, as it was by 1.5 to 2 eV in our tests of three dioxides.", "r²SCAN+rVV10 can choose the wrong magnetic order, or give one to a crystal that really has none."], "caution": "Some of these results are doubtful; see the notes after them.", "structure": {"cell": {"a": 4.086, "c": 9.183}, "sites": [["La", "1a", 0, 0, 0], ["Pu", "1b", 0.5, 0.5, 0.2591], ["O", "2c", 0.5, 0, 0.1331], ["I", "1a", 0, 0, 0.4588], ["I", "1b", 0.5, 0.5, 0.7943]], "relaxed_in": "r²SCAN+rVV10", "starting_structure": "a calculated one from the Open Quantum Materials Database"}, "values": {"refractive_index_at_long_wavelengths": 2.06, "electronic_permittivity": 4.23, "refractive_index_at_589_nm": 2.11, "refractive_index_at_589_nm_by_polarisation": {"across c": 2.14, "along c": 2.04}, "birefringence_at_long_wavelengths": 0.091, "birefringence_at_589_nm": 0.113, "abbe_number": 22, "onset_of_direct_absorption_at_1_per_μm_eV": 2.97, "onset_above_band_gap_eV": 0.01, "onset_of_direct_absorption_at_10_per_μm_eV": 5.26, "direct_absorption_at_589_nm_per_μm": 0, "efficiency_of_an_ideal_solar_cell_0.5_μm_thick_by_direct_absorption_percent": 4.3}, "ground_state": {"method": "r²SCAN+rVV10", "program": "dft", "energy_above_hull_meV_per_atom": 7, "magnetic_order": "antiferromagnetic"}, "notes_on_the_results": {"notes": ["Every transition is moved up by 2.48 eV, which makes the least direct gap 2.97 eV, as in HSE06. That is also its band gap, to within 0.02 eV.", "The transition across r²SCAN+rVV10's least direct gap is forbidden or nearly so: its Kane energy 2|p|²/m is under 0.01 eV. No transition at that point up to 3.0 eV higher has a mean Kane energy of 1 eV.", "Some polarisation reaches 1 per μm at 2.97 eV, and at 3.11 eV all of them do, a spread of 0.15 eV. By axis, it is first reached at 2.97 eV across c and 3.11 eV along c.", "Up to 10 eV, the mean ε₂, smoothed by 0.1 eV, has peaks of 0.75 at 3.1 eV, 1.3 at 5.7 eV, 5.6 at 7.8 eV and 7.3 at 9.6 eV.", "Sunlight (AM1.5G) offers 2.1 mA/cm² above the band gap of 2.96 eV, of which a film 500 nm thick on a mirror, with no reflection at its front, absorbs 1.7. With only the radiative loss of a perfect absorber with that gap, a film's efficiency would be 4.3%. That is as uncertain as the absorption near the edge.", "The shift exceeds the gap that it corrects, so the strength of the absorption near the edge is uncertain. Where that absorption is strong, the index is uncertain too, even at long wavelengths. In a magnet one shift for all transitions is crude, and those within an ion's own shell, which colour many such crystals, are missing. Its magnetic order, with its orbitals, has less symmetry than the given structure, and so adds to any difference between polarisations. Domains, or warmth, would average that part out. Local fields would lower the index and the absorption most for light polarised perpendicular to its layers. In our tests on four layered semiconductors, that index less the one within the layers was 0.2 to 0.6 too high, so a large birefringence may be half the real one, and a small one many times too small or of the wrong sign. With Pu, spin–orbit coupling could lower the edge by anything from almost nothing to about 1.2 eV, and no value from this spectrum is corrected for that. If p, d or f levels of Pu and I form a band edge, spin–orbit coupling mixes them, which can brighten a weak or forbidden transition, though not one that parity forbids, and can shrink the spread between polarisations. r²SCAN+rVV10 misplaces the f levels of La and Pu, so the transitions from or to them are unreliable.", "The order of its spins splits polarisations that the given structure makes alike, so the spread of the onsets is unsure, and the birefringence may owe something to that order.", "The remaining notes are on the crystal's structure and ground state.", "The ground state's moments on plutonium are the spins alone, without the orbital moments that spin–orbit coupling brings. The real moments on plutonium, and their order, may be quite different, or they may vanish.", "In its magnetic order, a distortion shifts atoms by up to 0.02 Å, which is averaged out in the structure that is given.", "The ground state's band edges weren't searched for again with spin–orbit coupling, so its gap with that may be too wide."]}, "run_times": {"this_property": ["HSE06 single point with band energies, 2 runs (24 atoms, 18 k-points, bands at 7 k-points, spin-polarised): 45 to 56 min each on 32 vCPUs.", "PBEsol+U single point, 2 runs (24 atoms, 4 k-points, spin-polarised): 20 s to 5.6 min each on 4 vCPUs.", "PBEsol+U search for the lowest filling of the orbitals (24 atoms, 4 k-points, spin-polarised, light settings): 7.0 min on 4 vCPUs (Intel Xeon).", "r²SCAN+rVV10 single point with independent-particle optics (24 atoms, 72 k-points, 207 empty bands, k·p interpolation between the k-points, spin-polarised): 34 min on 32 vCPUs (Intel Xeon).", "r²SCAN+rVV10 single point with independent-particle optics (24 atoms, 72 k-points, 1 k-point for the optics, 127 empty bands, spin-polarised): 5.4 min on 16 vCPUs (Intel Xeon).", "Together these used 74 vCPU-hours."]}}